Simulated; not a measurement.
{"formula": "NaAgSiF6", "space_group": "P312", "property": "orbital make-up of the electronic states", "method": {"name": "r²SCAN, with Löwdin's projections of the states", "program": "our DFT code", "known_error": "In our tests on 61 crystals, our DFT code and VASP agreed within 0.05 eV on a centre and 1 point on a share nine times in ten, but another choice of orbitals often changes a share by 10 to 60% of itself, and typically moves a centre by 0.1 eV, or by 0.3 for an early metal's d and 0.7 for a metal's p."}, "notes": ["Our DFT code projects the states on free atoms' orbitals, made orthogonal by Löwdin's method, and our own script averages over energy, so counts and shares are approximate.", "A shell's centre is the mean energy of the middle 80% of its filled states, over all its element's atoms, and its marks are the means around their 10% and 90% points. Its count includes its share of the bonds, so a formally empty shell has one too.", "What a shell has below the lowest energy that is counted, as in the 2s bands of N, O and F, is left out, so its count can be short.", "Energies are from the valence-band top, and states are counted down to −12 eV. A shell may have gaps between its marks, so its centre is a mean and needn't be a level. Weight in a distant band can pull a mark far out, and the centre too.", "The shares of the highest filled and the lowest empty state are means over any states that are degenerate with them. Those within 0.3 eV can differ, since a flatter band nearby can outweigh that state.", "The remaining notes are on the crystal's structure and ground state.", "r²SCAN puts Cu's and Ag's filled d levels too high, so such a compound's gap is typically 1 to 2 eV too narrow, and can close."], "caution": "Some of these results are doubtful; see the notes after them.", "structure": {"cell": {"a": 5.586, "c": 4.538}, "sites": [["Na", "1a", 0, 0, 0], ["Ag", "1d", "1/3", "2/3", 0.5], ["Si", "1f", "2/3", "1/3", 0.5], ["F", "6l", 0.4122, 0.0903, 0.7161]], "relaxed_in": "r²SCAN", "starting_structure": "a calculated one from the Alexandria database"}, "values": {"filled_shells": {"Ag 4d": {"electrons_per_atom": 10.0, "centre_eV": -0.63, "lower_mark_eV": -2.3, "upper_mark_eV": -0.1}, "Si 3p": {"electrons_per_atom": 0.6, "centre_eV": -6.54, "lower_mark_eV": -6.6, "upper_mark_eV": -5.6}, "F 2p": {"electrons_per_atom": 5.7, "centre_eV": -4.44, "lower_mark_eV": -6.8, "upper_mark_eV": -2.7}}, "shares_within_0.3_eV_of_the_valence_band_top_percent": {"Ag 4d": 82, "F 2p": 16, "the rest": 1}, "shares_within_0.3_eV_of_the_conduction_band_bottom_percent": {"F 2p": 4, "Ag 4d": 1, "the rest": 95}, "shares_of_the_highest_filled_state_percent": {"Ag 4d": 80, "F 2p": 20, "the rest": 1}, "shares_of_the_lowest_empty_state_percent": {"F 2p": 3, "Ag 4d": 1, "the rest": 97}}, "ground_state": {"method": "r²SCAN", "program": "our DFT code", "energy_above_hull_meV_per_atom": 55, "magnetic_order": "none"}, "notes_on_the_results": {"notes": ["The rest of the states lies in shells that aren't named, such as most elements' outer s, or in no orbital, as between the atoms. At the conduction-band bottom it is so large that the named shells are a poor description. Most metals' empty p shells aren't projected on, so their neighbours' counts and shares take in part of that weight."]}, "run_times": {"this_property": ["Our DFT code, r²SCAN single point with density of states (9 atoms, 150 k-points, 12×12×12 k-mesh for the density of states): 18 s on 16 vCPUs (Intel Xeon)."]}}